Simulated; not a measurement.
{"formula": "BaMnP2O7", "space_group": "P2_1/c", "property": "a calculation that gave no result", "of": {"calculation": "the dielectric response"}, "method": {"name": "the dielectric response, for the crystal as relaxed in r²SCAN+U (U = 1.7 eV on Mn)", "program": "dft"}, "notes": ["Perturbation theory here doesn't take r²SCAN+U with spin. So this calculation moves atoms for the vibrations and the Born charges, and takes the electronic permittivity from HSE06, or failing that from PBEsol. It also repeats the whole in PBEsol, for comparison.", "The remaining notes are on the crystal's structure and ground state.", "In our tests on oxides of divalent Mn or Ni, the gap in r²SCAN with a U was mostly too narrow, by up to 1.8 eV.", "r²SCAN+U can choose the wrong magnetic order, or give one to a crystal that really has none."], "structure": {"cell": {"a": 5.579, "b": 8.593, "c": 14.042, "beta": 112.97}, "sites": [["Ba", "4e", 0.0594, 0.1417, 0.2799], ["Mn", "4e", 0.4268, 0.1583, 0.6081], ["P", "4e", 0.2054, 0.693, 0.0184], ["P", "4e", 0.4138, 0.55, 0.6624], ["O", "4e", 0.0624, 0.1675, 0.4795], ["O", "4e", 0.2116, 0.6789, 0.9111], ["O", "4e", 0.2838, 0.6276, 0.5494], ["O", "4e", 0.2967, 0.0816, 0.796], ["O", "4e", 0.2898, 0.6254, 0.7312], ["O", "4e", 0.3431, 0.1211, 0.1479], ["O", "4e", 0.4132, 0.5925, 0.0985]], "relaxed_in": "r²SCAN+U (U = 1.7 eV on Mn)", "starting_structure": "a calculated one from the Materials Project"}, "ground_state": {"method": "r²SCAN+U", "program": "dft", "energy_above_hull_meV_per_atom": 0, "magnetic_order": "antiferromagnetic"}, "notes_on_the_results": {"notes": ["It was stopped before it finished."]}, "run_times": {"this_calculation": ["r²SCAN+U finite-difference Γ-point phonons with their ground state, unfinished (88 atoms, 8 k-points, spin-polarised): 5.0 h on 16 vCPUs (AMD EPYC)."]}}